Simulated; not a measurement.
{"formula": "Y2CuGa", "space_group": "P4/mmm", "property": "plasma frequency and Fermi velocity", "method": {"name": "r²SCAN", "program": "The DFT code and BoltzTraP2 26.3.1", "known_error": "In our tests on 28 metals, its plasma frequencies missed the measured ones by 13% in the median and were mostly too high, most of all in the magnets Fe and FeSn, at 1.7 and 2.6 times the measured."}, "notes": ["BoltzTraP2 interpolated the bands from 224 irreducible k-points. The sums over the Fermi surface are at 300 K, without spin–orbit coupling. The plasma frequency is Drude's, unscreened. All electrons are taken to have one mean free path λ, which isn't calculated. Correlations that make electrons heavier are left out."], "structure": {"cell": {"a": 3.491, "c": 7.175}, "sites": [["Y", "2g", 0, 0, 0.2406], ["Cu", "1c", 0.5, 0.5, 0], ["Ga", "1d", 0.5, 0.5, 0.5]], "relaxed_in": "r²SCAN", "starting_structure": "a calculated one from the Alexandria database"}, "values": {"plasma_frequency_eV": 3.97, "rms_fermi_velocity_1e5_m_per_s": 4.66, "resistivity_times_mean_free_path_1e-16_ohm_m2": 15.5, "lowest_plasma_frequency_eV": 3.86, "highest_plasma_frequency_eV": 4.02, "resistivity_times_mean_free_path_along_best_axis_1e-16_ohm_m2": 15.3, "resistivity_times_mean_free_path_along_worst_axis_1e-16_ohm_m2": 16.0}, "ground_state": {"method": "r²SCAN", "program": "dft", "energy_above_hull_meV_per_atom": 60, "magnetic_order": "none"}, "notes_on_the_results": {"notes": ["The plasma frequency is 4.02 eV in the ab plane and 3.86 along c, with a root mean square of 3.97. On their own k-mesh, these sums have 0.61 states per eV and atom at the Fermi level.", "The resistivity times λ is 15.3 × 10⁻¹⁶ Ω m² in the ab plane and 16.0 along c, with a harmonic mean of 15.5.", "The remaining notes are on the crystal's structure and ground state.", "Another structure of this formula, one built by analogy with a form of Pm₂CuGa, in space group Fm-3m, lies 17 meV per atom below the crystal."]}, "run_times": {"this_property": ["r²SCAN single point with band energies, 3 runs (4 atoms, 486 k-points): from 12 s (bands at 93 k-points) to 20 s (bands at 320 k-points) on 4 vCPUs (Intel Xeon), summing to 49 s.", "BoltzTraP2, band interpolation and Boltzmann transport, 2 runs (4 atoms, 4 bands): 6 s (93 irreducible k-points) and 6 s (224 irreducible k-points) on 4 vCPUs (AMD EPYC).", "Together these used 4.1 vCPU-minutes."]}}